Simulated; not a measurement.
{"formula": "Ba2MnSi2O7", "space_group": "C2/c", "property": "refractive index and optical absorption", "method": {"name": "r²SCAN+U by independent particles, moved to HSE06's gap, without excitons, local fields, phonons or spin–orbit coupling", "program": "dft", "known_error": "We have no test on magnets, and in our tests on 54 other crystals with direct gaps over 1.2 eV, it missed the refractive index measured below the gap by 3% on average."}, "notes": ["In a magnet one shift for all transitions is crude, and those within an ion's own shell, which colour many such crystals, are missing.", "The onsets share the error of HSE06's gap. We have no test on such salts of divalent manganese, and in our tests on ten ionic halides without moments, to which it gave 4 to 6 eV, HSE06 was 1.1 to 2.6 eV narrower than the measured band gap.", "The remaining notes are on the crystal's structure and ground state.", "In our tests on oxides of divalent Mn or Ni, the gap in r²SCAN with a U was mostly too narrow, by up to 1.8 eV.", "r²SCAN+U can choose the wrong magnetic order, or give one to a crystal that really has none."], "caution": "The crystal's structure or ground state is in some doubt; see the notes after the results.", "values": {"refractive_index_at_long_wavelengths": 1.71, "electronic_permittivity": 2.94, "refractive_index_at_589_nm": 1.73, "birefringence_at_long_wavelengths": 0.01, "birefringence_at_589_nm": 0.01, "abbe_number": 54, "onset_of_direct_absorption_at_1_per_μm_eV": 5.71, "onset_above_band_gap_eV": 1.08, "onset_of_direct_absorption_at_10_per_μm_eV": 6.79, "direct_absorption_at_589_nm_per_μm": 0, "efficiency_of_an_ideal_solar_cell_0.5_μm_thick_by_direct_absorption_percent": 0.0}, "structure": {"cell": {"a": 8.539, "b": 10.72, "c": 8.626, "beta": 111.48}, "sites": [["Ba", "8f", 0.2255, 0.0419, 0.4739], ["Mn", "4e", 0, 0.7387, 0.25], ["Si", "8f", 0.113, 0.2848, 0.1398], ["O", "4e", 0, 0.3339, 0.25], ["O", "8f", 0.0269, 0.3558, 0.962], ["O", "8f", 0.1113, 0.1348, 0.1329], ["O", "8f", 0.2026, 0.153, 0.7633]], "relaxed_in": "r²SCAN+U (U = 1.7 eV on Mn)", "starting_structure": "a calculated one from the Open Quantum Materials Database"}, "ground_state": {"method": "r²SCAN+U", "program": "dft", "energy_above_hull_meV_per_atom": 7, "magnetic_order": "antiferromagnetic"}, "notes_on_the_results": {"notes": ["Every transition is moved up by 0.90 eV, which makes the least direct gap 4.69 eV, as in HSE06. The band gap in HSE06 is 4.62 eV, and without phonons nothing is absorbed between the two.", "The transition across r²SCAN+U's least direct gap, at Γ, is weak: its Kane energy 2|p|²/m is 0.07 eV, as a mean over polarisations. The first transition at that point whose mean Kane energy is 1 eV or more lies 2.48 eV higher.", "Direct absorption that is under 1 per μm, but can still matter in a thick piece, begins at the least direct gap of 4.69 eV.", "Some polarisation reaches 1 per μm at 5.49 eV, and at 5.73 eV all of them do, a spread of 0.23 eV. The first polarisation lies at 23° from c and the last at 41° from c, 63° apart.", "Up to 12 eV, the mean ε₂, smoothed by 0.1 eV, has a peak of 3.3 at 10.3 eV.", "The remaining notes are on the crystal's structure and ground state.", "The crystal lies 7 meV per atom above another structure of this formula, one from OQMD in space group P-42_1m."]}, "run_times": {"this_property": ["HSE06 single point with band energies (24 atoms, 18 k-points, bands at 5 k-points, spin-polarised): 40 s on 16 vCPUs (AMD EPYC).", "r²SCAN+U single point with independent-particle optics (24 atoms, 120 k-points, 60-point k-mesh for the optics, 192 bands, k·p interpolation between the k-points, spin-polarised): 2.2 min on 16 vCPUs (AMD EPYC).", "r²SCAN+U single point with independent-particle optics (24 atoms, 120 k-points, 1 k-point for the optics, 74 empty bands, spin-polarised): 1.8 min on 16 vCPUs (AMD EPYC).", "Together these used 74 vCPU-minutes."]}}